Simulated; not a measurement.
{"film": "amorphous In–Ga oxide (In:Ga = 1:5)", "defect": "one H in an oxygen vacancy", "series": "Single H atoms in oxygen vacancies in amorphous In–Ga oxide (In:Ga = 1:5), from site to site", "method": "Plane-wave PAW DFT in our DFT code, at the one k-point (¼, ¼, ¼) and at the film's own fixed lattice. r²SCAN found the structures, with the middle of a smooth cutoff at 330 eV in the searches and then at 540 eV. HSE06, DD-PBE0 and HISS are single points at those structures, at 510 eV. DD-PBE0 has 1/ε∞ = 0.298 of exact exchange, by the film's calculated ε∞, and HISS is a double range-separated hybrid. An even number of electrons was relaxed without spin, and then tested for a lower magnetic state in r²SCAN, but in the hybrids only at saddles with a narrow gap. \"HSE06, relaxed\" is no single point, but has each structure converged again in HSE06. At each charge DFT relaxed starting structures about the site, and for a full shell that stayed there a learned potential proposed more. The lowest form at the site was taken, which needn't be the lowest in the cell. Where hops were searched, it then settled, step by step, into any lower minimum that it reaches with its electrons kept, either over less than 0.2 eV or, if that minimum is no hop away, by a way no higher than its lowest hop. Values are for the settled form unless they say otherwise. Only forms with the H on metal were searched, and a hydroxyl beside trapped electrons may lie lower. Further electrons count as the defect's if a metal within 4.2 Å of the H has a good share of them, so their trap may be a new bond beside it. Some starts at −1 moved metals or an O by 1 to 3 Å to make room for one, and how fast such a form arises is unknown. The learned potential followed up only the first round of those starts, and only where that gave a new or lower form. A formation energy has the Fermi level at the conduction edge, counts O from ½O₂ and H from ½H₂ at rest, and has Kumagai and Oba's correction for a charge's images. A level (q/q′) is the Fermi level at which those charges tie. Levels are counted from the same method's conduction edge in the perfect cell, with its atoms at rest, so a negative one is in the gap and a positive one in the band. That edge is at Γ, from a 2×2×2 mesh. Electrons that spread over more than a quarter of the atoms are the band's, and give no value. Atoms' shares and charges, lengths and harmonic wavenumbers are r²SCAN's. A free energy adds the ideal gas and three modes for each atom that comes or goes, and no other change in the film's vibrations or edges. To see whether the glass itself had relaxed, each full shell's form was undone, with any missing O put back in the best of up to 25 holes. A form one hop away wasn't, and may include such a gain. It's the end of one of the lowest few hops, and others may end lower. In, Ga and Zn count as bonded to O within 2.65, 2.35 and 2.5 Å, and to H within 2.45, 2.2 and 2.25. A bond to O is broken or made if it passes that by 0.15 Å on both sides. Coordinates are in Å from the O, the vacant site, the H or the middle of two H.", "film's_making": "The film is modelled by 8 cubic, periodic and stoichiometric cells of 180 atoms, with no surface and no hydrogen of their own. A learned potential cooled each from a melt, at 10 K/ps from 1,900 to 700 K, at no pressure. r²SCAN relaxed the cells to zero pressure, though a cube keeps a shear stress of about 1 GPa, and aged them: it put a vacancy (neutral, and +2) or a proton at each O, or a hydride beside each metal atom, relaxed, undid that and relaxed again, and kept any form that was over 0.04 eV lower with no O–O or metal–metal bond. A wider search can still find lower ones. A sputtered or ALD film isn't made so, and its structure may differ.", "known_errors": "At 34 sites r²SCAN's search was repeated with twice the effort and another seed. Of their 60 forms, 49 kept their energy within 0.05 eV. Seven came out lower, by up to 0.4 eV (about 30% of r²SCAN's gap), and four higher, by up to 0.75. Forms in five compositions were relaxed again in cells eight times as large, in r²SCAN at the lower cutoff and with no new search. Some bare vacancies then gave their electrons to the band, and fell by 0.4 to 1.5 eV (30% of r²SCAN's gap or more), so the small cell can hold forms that a film wouldn't. They were all three neutral ones whose filled level lay within 0.3 eV of the conduction edge, three of 13 from there to 0.7, and seven of nine at +1 within 0.6, but none of 13 deeper forms. With electrons kept at the defect, 39 levels moved by 0.05 eV (root mean square; 4% of that gap), and 81 formation energies by 0.06, but 20 others, in which more than five atoms move over 0.5 Å, by 0.18 (15%). At the same structures, 16 r²SCAN levels differed in VASP by 0.04 eV, and 40 formation energies by 0.07 (root mean squares; 3 and 5% of the gap). From each method's conduction edge, 29 levels lay on average 0.57 eV higher in r²SCAN than in the RPA with G₀W₀'s edge, and 0.40 higher in HSE06 (19 and 14% of G₀W₀'s gap). DD-PBE0's and HISS's differed from the RPA's by 2 and 5% of it (root mean squares), though their gaps are 17% wider. Those tests were made before starts that rearrange the film were added at −1. With about twice the starts, that form's energy then stayed within 0.05 eV at 11 of 16 sites, fell at two, by up to 0.7 eV (about half of r²SCAN's gap), and rose at three, by up to 0.5. In cells eight times as large, 20 forms with two electrons trapped beside one H were relaxed again too. Five of the nine whose filled level lay over r²SCAN's conduction edge or within 0.3 eV of it gave them to the band, but none of 11 deeper ones. With their electrons kept, their levels moved by 0.05 eV (root mean square; 3% of r²SCAN's gap). ", "lab_check": "We found no measured thermodynamic level or formation energy of this defect in an amorphous film, so those and their trends with composition are unchecked. In crystalline ZnO, r²SCAN makes H on an O site a shallow donor, as is observed. Five of hydrogen's harmonic wavenumbers in crystalline ZnO and In₂O₃ were 5.3% from measured ones in r²SCAN (root mean square, with the stretches' anharmonicity taken out), which just misses our bar of 5%. This defect's two were 8% low and 5% high. HSE06's gap of amorphous InGaZnO₄ is 21% under measured ones, and DD-PBE0's and HISS's are 8 to 9% over.", "cell": {"atoms": "In12 Ga60 O108", "side_Å": 13.06, "film's_density_g/cm³": 5.5}, "site": "cell 4, site 73 (Ga3), an O that was chosen at random, apart from its cell's others", "that_O_in_the_perfect_film": {"its_metals_(and_how_many_O_each_has)": "Ga at 1.85 Å (4 O), Ga at 1.85 Å (4 O), Ga at 1.89 Å (5 O)", "Bader_charge_e": -1.31, "electron's_potential_energy_over_the_mean_at_O_eV": -0.51, "atoms_within_3.5_Å_xyz": "O 0.00 0.00 0.00; Ga -0.04 -0.90 -1.62; Ga 0.68 1.72 -0.04; Ga -0.23 -1.00 1.59; O -0.28 -2.57 0.36; O -0.45 0.77 2.57; O -0.90 2.73 0.05; O 1.63 1.78 -1.60; O -0.27 0.37 -2.95; O 2.09 1.97 1.20; O 1.62 -1.64 -2.13; O 1.27 -1.55 2.53; O -1.13 -2.34 -2.15"}, "cell's_gap_eV": {"r²SCAN": 2.01, "HSE06": 3.14, "DD-PBE0": 4.34, "HISS": 4.18, "HSE06, relaxed": 3.17}, "calculated_static_permittivity_in_the_correction": 11.8, "charges": [{"charge": "+1", "starting_structures": "28", "hydrogen_is": "H on metal", "hydrogen": [{"nearest_O_Å": 2.2, "its_metals": "Ga at 1.59 Å (3 O), Ga at 1.96 Å (4 O)", "Bader_charge_e": -0.47}], "from_the_chosen_site_Å": 0.36, "film's_change": {"furthest_move": "O by 0.85 Å", "move_over_0.5_Å": "1 O", "bonds_broken": "1 In–O and 1 Ga–O", "bonds_made": "3 Ga–O"}, "atoms_within_3.5_Å_xyz": "H 0.00 0.00 0.00; Ga 0.64 1.45 -0.09; Ga -0.01 -1.28 -1.48; O 0.07 -2.18 0.26; Ga -0.22 -1.34 1.93; O -0.98 2.42 0.00; O -0.40 0.12 -2.63; O -0.47 0.39 2.63; O 1.63 1.47 -1.61; O 2.02 1.64 1.19; O 1.66 -1.85 -2.14", "H's_wavenumbers_cm⁻¹": [1866, 834, 621], "formation_energy_eV": {"r²SCAN": 4.06, "HSE06": 4.14, "DD-PBE0": 4.7, "HISS": 4.83, "HSE06, relaxed": 4.16}, "of_which_the_images'_correction_in_r²SCAN_eV": 0.1, "to_add_for_a_free_energy_eV": {"for its H, against 0.05 bar of H₂": {"250 °C": 0.44}, "note": "Those two gases can't be in equilibrium together. In H₂, water sets a far lower potential for O, which wasn't calculated."}}, {"charge": "0", "starting_structures": "10, of which 8 gave electrons to the conduction band", "hydrogen_is": "H on metal", "hydrogen": [{"nearest_O_Å": 2.456, "its_metals": "Ga at 1.58 Å (3 O), In at 2.16 Å (4 O)", "Bader_charge_e": -0.45}], "trapped_electrons": {"of_the_highest_filled_level": "Ga with 3 O has 28% (and gains 0.51 e), Ga with 4 O has 12% (and gains 0.21 e)", "closest_of_those_metals": "Ga–Ga at 2.79 Å, against 3.14 in the perfect film"}, "from_the_chosen_site_Å": 2.97, "film's_change": {"furthest_move": "Ga by 1.09 Å", "move_over_0.5_Å": "4 Ga and 8 O", "bonds_broken": "2 In–O and 6 Ga–O", "bonds_made": "5 Ga–O"}, "trapped_electrons'_Kohn–Sham_level_eV": {"r²SCAN": -0.9, "HSE06": -1.56, "DD-PBE0": -2.64, "HISS": -2.25, "HSE06, relaxed": -1.47}, "formation_energy_eV": {"r²SCAN": 5.35, "HSE06": 5.19, "DD-PBE0": 5.22, "HISS": 5.38, "HSE06, relaxed": 5.17}}, {"charge": "−1", "starting_structures": "61, of which 16 gave electrons to the conduction band, 5 trapped their charge elsewhere in the film and 6 went to another place or bonding", "hydrogen_is": "H on metal", "hydrogen": [{"nearest_O_Å": 2.444, "its_metals": "Ga at 1.58 Å (3 O), In at 2.17 Å (5 O)", "Bader_charge_e": -0.45}], "trapped_electrons": {"of_the_highest_filled_level": "Ga with 3 O has 22% (and gains 0.76 e), Ga with 4 O has 15% (and gains 0.48 e)", "closest_of_those_metals": "Ga–Ga at 2.44 Å, against 3.14 in the perfect film"}, "from_the_chosen_site_Å": 2.98, "film's_change": {"furthest_move": "Ga by 1.12 Å", "move_over_0.5_Å": "5 Ga and 7 O", "bonds_broken": "2 In–O and 5 Ga–O", "bonds_made": "4 Ga–O"}, "atoms_within_3.5_Å_xyz": "H 0.00 0.00 0.00; Ga 0.50 1.04 1.08; In 0.71 -1.80 -0.97; O -1.32 -1.30 -1.60; O 0.03 -2.36 1.05; O 2.51 -0.81 -0.50; O 1.50 2.23 0.09; O -1.08 1.79 1.71; O 1.42 0.18 2.42; O -1.27 2.29 -1.16; Ga -2.38 1.71 0.22; Ga -2.91 -0.39 -0.92; Ga 2.84 1.07 -0.65; Ga 0.53 2.73 -1.56; O 1.71 1.43 -2.30; O -2.90 -1.52 0.89; In 0.42 -1.60 2.97", "H's_wavenumbers_cm⁻¹": [1889, 822, 665], "trapped_electrons'_Kohn–Sham_level_eV": {"r²SCAN": -1.0, "HSE06": -1.72, "DD-PBE0": -2.79, "HISS": -2.39, "HSE06, relaxed": -1.67}, "formation_energy_eV": {"r²SCAN": 4.84, "HSE06": 4.45, "DD-PBE0": 4.0, "HISS": 4.33, "HSE06, relaxed": 4.4}, "of_which_the_images'_correction_in_r²SCAN_eV": 0.08, "to_add_for_a_free_energy_eV": {"note": "Those two gases can't be in equilibrium together. In H₂, water sets a far lower potential for O, which wasn't calculated."}}], "level_(+1/−1)_from_the_conduction_edge_eV": {"r²SCAN": 0.39, "HSE06": 0.15, "DD-PBE0": -0.35, "HISS": -0.25, "HSE06, relaxed": 0.12}, "stable_charge_at_the_conduction_edge,_before_any_hop": {"r²SCAN": "+1", "HSE06": "+1", "DD-PBE0": "−1", "HISS": "−1", "HSE06, relaxed": "+1"}, "those_methods_agree_on_it": false, "formation_energy_of_this_site's_vacancy_with_no_H,_before_any_settling_elsewhere,_by_charge_eV": {"+2": {"r²SCAN": 4.6, "HSE06": 4.89, "DD-PBE0": 5.98, "HISS": 6.09, "HSE06, relaxed": 4.95}, "0": {"r²SCAN": 4.31, "HSE06": 4.16, "DD-PBE0": 4.29, "HISS": 4.65, "HSE06, relaxed": 4.17}}, "energy_of_filling_it_from_H₂,_for_each_H,_with_electrons_at_the_conduction_edge_eV": {"from charge 0 to +1": {"r²SCAN": -0.25, "HSE06": -0.02, "DD-PBE0": 0.41, "HISS": 0.18, "HSE06, relaxed": -0.01}, "from charge +2 to +1": {"r²SCAN": -0.53, "HSE06": -0.75, "DD-PBE0": -1.28, "HISS": -1.26, "HSE06, relaxed": -0.79}}, "notes": ["At charge −1, the film doesn't go back once the defect is undone, but in r²SCAN stays 0.16 eV over where it began."], "note_on_the_runs": "A run of rough relaxations has up to four, with the time of all and the steps of the longest.", "run_times": ["rough r²SCAN relaxations of a search, in our DFT code, 44 runs (180 atoms): 114 to 2,725 s each on 4 vCPUs (AMD EPYC, Intel Xeon).", "relaxations with a learned potential, and not DFT, 2 runs (180 atoms): 7 to 8 s each on one shared H100.", "r²SCAN relaxation and single point, in our DFT code, 4 runs (180 atoms): 264 to 2,029 s each on 8 vCPUs (AMD EPYC, Intel Xeon).", "single points in HSE06, DD-PBE0, HISS, with the search for lower states, in our DFT code, 3 runs (180 atoms): 43 to 188 s each on one H100.", "HSE06 relaxation and single point, in our DFT code, 3 runs (180 atoms): 24 to 87 s each on one H100.", "r²SCAN force constants by finite differences, in our DFT code, 3 runs (180 atoms): 181 to 563 s each on 8 vCPUs (AMD EPYC, Intel Xeon).", "the molecule O₂ in each method, in our DFT code (2 atoms): 52 s on one H200.", "the molecule H₂ in each method, in our DFT code (2 atoms): 52 s on one H200.", "rough r²SCAN relaxations of a search, in our DFT code (180 atoms): 13 s on one H200.", "r²SCAN relaxation and single point, in our DFT code (180 atoms): 11 s on one H200.", "single points in HSE06, DD-PBE0, HISS, with the search for lower states, in our DFT code (180 atoms): 37 s on one H200.", "HSE06 relaxation and single point, in our DFT code (180 atoms): 20 s on one H200.", "single points in r²SCAN, HSE06, DD-PBE0, HISS, with the search for lower states, in our DFT code (180 atoms): 137 s on one H200.", "single points in HSE06, with the search for lower states, in our DFT code (180 atoms): 36 s on one H200."]}